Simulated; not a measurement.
{"formula": "Rb2KIrF6", "space_group": "Fm-3m", "property": "effective masses", "method": {"name": "r²SCAN without spin–orbit coupling or phonons, as the bare bands' conductivity masses, averaged over each edge's carriers at 300 K", "program": "The DFT code and BoltzTraP2 26.3.1"}, "notes": ["The distance to the next band is the least at one k-point, among the states within 0.1 eV of the edge.", "Spin–orbit coupling on its heavy atoms can change the masses markedly.", "The remaining notes are on the crystal's structure and ground state.", "In our tests on compounds of Rh, Ir, Pd, Pt or Au with oxygen or a halogen, the gap in r²SCAN was typically 30 to 50% narrower than HSE06's, which may itself be too wide.", "With spin–orbit coupling a gap in r²SCAN is usually too narrow, so it needn't be nearer the real one than the gap without."], "caution": "Some of these results are doubtful; see the notes after them.", "structure": {"cell": {"a": 8.951}, "sites": [["Rb", "8c", 0.25, 0.25, 0.25], ["K", "4a", 0, 0, 0], ["Ir", "4b", 0.5, 0.5, 0.5], ["F", "24e", 0.2755, 0, 0]], "relaxed_in": "r²SCAN", "starting_structure": "a calculated one from the Materials Project"}, "values": {"electron_mass_mₑ": 2.8, "electron_density_of_states_mass_mₑ": 5.7, "effective_density_of_conduction_states_at_300_K_per_cm3": 3.4e+20, "conduction_bottom_at": "X", "distance_to_the_next_conduction_band_eV": 0.1, "hole_mass_mₑ": 18, "hole_density_of_states_mass_mₑ": 37, "effective_density_of_valence_states_at_300_K_per_cm3": 5.7e+21, "valence_top_at": "W", "distance_to_the_next_valence_band_eV": 0.0}, "ground_state": {"method": "r²SCAN", "program": "dft", "energy_above_hull_meV_per_atom": 8, "magnetic_order": "none"}, "notes_on_the_results": {"notes": ["The valence band comes within 0.02 eV of its top at X too.", "HSE06 puts the conduction bottom at Γ, so the electrons' masses may differ from these.", "The remaining notes are on the crystal's structure and ground state.", "The crystal lies 8 meV per atom above another structure of this formula, one built by analogy with a form of Rb₂KGaF₆, in space group I4/m."], "on_the_method": {"known_error": "We have no test on bands as narrow as its holes', whose masses depend strongly on the functional, and whose real carriers often hop as small polarons."}}, "run_times": {"this_property": ["r²SCAN single point with band energies, 4 runs (10 atoms, 4×4×4 k-mesh): from 7 s (bands at 1 k-point) to 19 s (bands at 103 k-points) on 4 vCPUs (Intel Xeon), summing to 52 s.", "r²SCAN single point with band energies, 2 runs (10 atoms, 4×4×4 k-mesh, bands at 320 k-points): 11 to 12 s each on 16 vCPUs (Intel Xeon).", "BoltzTraP2, band interpolation and Boltzmann transport (10 atoms, 6 bands, 160 irreducible k-points): 5 s on 4 vCPUs (AMD EPYC).", "Together these used 9.9 vCPU-minutes."]}}